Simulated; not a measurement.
{"formula": "YRhSn", "space_group": "Pnma", "property": "Mössbauer parameters", "of": {"nucleus": "119Sn"}, "method": {"name": "r²SCAN", "program": "dft", "known_error": "In our tests its isomer shifts missed 27 measured ones by 0.12 mm/s on average, and its splittings were typically a quarter off, and too large for tin(II)."}, "notes": ["The parameters are for atoms at rest. Velocities are for the γ ray of 23.87 keV. The splitting has the sign of eQVzz, for the excited level's tabulated quadrupole moment Q of −132 mb (Stone, IAEA, INDC(NDS)-0833, 2021).", "The isomer shift is against CaSnO₃ or SnO₂, from the density at the nucleus by a straight line that is fitted to the measured shifts of 27 sites. How well it ranks similar crystals hasn't been tested.", "Spin–orbit coupling is left out, which can move the gradients at and beside Sn. In our tests it moved some heavy elements' by next to nothing, and Bi's in Bi₂Se₃ by over half."], "caution": "The crystal's structure or ground state is in some doubt; see the notes after the results.", "structure": {"cell": {"a": 7.241, "b": 4.625, "c": 7.69}, "sites": [["Y", "4c", 0.0122, 0.25, 0.2034], ["Rh", "4c", 0.3377, 0.25, 0.9336], ["Sn", "4c", 0.2085, 0.25, 0.6028]], "relaxed_in": "r²SCAN", "starting_structure": "a calculated one from the Open Quantum Materials Database"}, "values": {"sites": {"Sn": {"isomer_shift_mm_per_s": 1.64, "quadrupole_splitting_mm_per_s": -0.66, "Vzz_1e21_V_per_m2": 7.82, "asymmetry": 0.27, "Vzz_axis": "at 77° to its shortest bond (to Rh)"}}}, "ground_state": {"method": "r²SCAN", "program": "dft", "energy_above_hull_meV_per_atom": 23, "magnetic_order": "none"}, "notes_on_the_results": {"notes": ["By Löwdin's projections, Sn's valence shell holds 1.32 s and 3.03 p electrons, of which the p orbital along the axis of Vzz holds 0.98 electrons, and the two across it 1.02 each on average. These counts move charge from anions to cations, so they compare only between sites with like neighbours, and to about 0.03 electron. In our tests an imbalance of under 0.2 electron followed the gradient poorly. In a few test crystals an s electron was worth about +3.6 mm/s of shift, and a p electron −0.4.", "The remaining notes are on the crystal's structure and ground state.", "Started from a learned potential's guess instead, DFT relaxes the crystal into another form, with space group Pnma and 21.16 Å³ per atom, which is 19 meV per atom lower.", "The crystal lies 23 meV per atom above another structure of this formula, one from the Materials Project in space group P-62m."]}, "run_times": {"this_property": ["r²SCAN single point with electric field gradients, 2 runs (12 atoms): 10 s (350 k-points) and 20 s (756 k-points) on 16 vCPUs (AMD EPYC).", "r²SCAN single point (12 atoms, 350 k-points): 14 s on 16 vCPUs (AMD EPYC).", "Together these used 12 vCPU-minutes."]}}